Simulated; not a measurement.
{"formula": "PbGa2O4", "space_group": "Ama2", "property": "electric field gradients and quadrupole couplings", "method": {"name": "r²SCAN", "program": "dft", "known_error": "In our tests on 74 crystals, 83 quadrupole couplings of various elements lay typically 10% from the measured ones, and within 25% four times in five, though small ones can be far off."}, "notes": ["The gradients are for atoms at rest. Vzz is the tensor's principal value of largest size. A coupling is the size of eQVzz/h, for the isotope's tabulated quadrupole moment Q (Stone, IAEA, INDC(NDS)-0833, 2021). A site's number counts its element's sites in the structure's order.", "Spin–orbit coupling is left out, which can move the gradients at and beside Pb. In our tests it moved some heavy elements' by next to nothing, and Bi's in Bi₂Se₃ by over half.", "We haven't compared a gradient at Pb with measurement, so the known error doesn't cover it.", "The remaining notes are on the crystal's structure and ground state.", "The gap in r²SCAN is typically 20 to 30% too narrow, by our tests.", "With spin–orbit coupling a gap in r²SCAN is usually too narrow, so it needn't be nearer the real one than the gap without."], "structure": {"cell": {"a": 8.587, "b": 9.433, "c": 5.236}, "sites": [["Pb", "4b", 0.25, 0.028, 0], ["Ga", "8c", 0.0524, 0.1726, 0.4635], ["O", "4a", 0, 0, 0.3268], ["O", "4b", 0.25, 0.1898, 0.3223], ["O", "8c", 0.0608, 0.1839, 0.8125]], "relaxed_in": "r²SCAN", "starting_structure": "a measured one from the Crystallography Open Database"}, "values": {"sites": {"Pb": {"Vzz_1e21_V_per_m2": -32.8, "asymmetry": 0.04}, "Ga": {"Vzz_1e21_V_per_m2": 3.02, "asymmetry": 0.64, "Vzz_axis": "at 69° to its shortest bond (to O)", "isotope": "69Ga", "quadrupole_coupling_size_MHz": 12.5, "highest_NQR_line_MHz": 6.65}, "O1": {"Vzz_1e21_V_per_m2": 6.8, "asymmetry": 0.6, "isotope": "17O", "quadrupole_coupling_size_MHz": 4.21, "highest_NQR_line_MHz": 1.19}, "O2": {"Vzz_1e21_V_per_m2": -6.27, "asymmetry": 0.67, "isotope": "17O", "quadrupole_coupling_size_MHz": 3.88, "highest_NQR_line_MHz": 1.09}, "O3": {"Vzz_1e21_V_per_m2": -8.23, "asymmetry": 0.58, "isotope": "17O", "quadrupole_coupling_size_MHz": 5.09, "highest_NQR_line_MHz": 1.44}}}, "ground_state": {"method": "r²SCAN", "program": "dft", "energy_above_hull_meV_per_atom": 1, "magnetic_order": "none"}, "notes_on_the_results": {"notes": ["By Löwdin's projections, Ga's p orbital along the axis of Vzz holds 0.42 electrons, and the two across it 0.43 each on average. These counts move charge from anions to cations, so they compare only between sites with like neighbours, and to about 0.03 electron. In our tests an imbalance of under 0.2 electron followed the gradient poorly."]}, "run_times": {"this_property": ["r²SCAN single point with electric field gradients (14 atoms, 180 k-points): 32 s on 4 vCPUs (AMD EPYC).", "r²SCAN single point (14 atoms, 180 k-points): 42 s on 4 vCPUs (AMD EPYC).", "Together these used 4.9 vCPU-minutes."]}}